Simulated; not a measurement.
{"series": "Core levels after a step on hydroxylated hexagonal La₂O₃(0001), with 10.0 OH per nm²: a precursor of Al binds at O–H and loses Me as CH₄", "what_changes": "the rest of the precursor", "about": "These values are gathered from the members' own records, and the series may have further members that aren't given here. A pair of members is compared in the methods that have both. The methods disagree on it if two put it in opposite orders, each by more than any stated margin, and it's otherwise too close to tell if one is within that margin. Signs are counted likewise. A percentage is null where the mean size is within the margin. Agreement between methods doesn't show that they're right.", "quantities": [{"quantity": "Al 2p3/2 binding energy from the clean face's vacuum level, in eV", "methods_and_checks": ["Plane-wave PAW DFT in VASP 6.6.1, as the difference of total energies with and without a core hole, corrected on a surface for the hole's periodic images. Each functional takes the same structure, which r²SCAN+rVV10 in our DFT code relaxed, mostly from a learned potential's proposal. Each element's binding energies are tied to one measured line, so the functionals' agreement on their size shows little, and it's their changes between members that test them. The runs have a frozen core, and on our test molecules r²SCAN's 2p shifts of Al, Si, P and S were on average 6 to 7% larger than all-electron PySCF's, by up to 0.6 eV, and some metals' were off by as large a share or more. A small shift whose initial- and final-state parts nearly cancel can be off by a larger one. A member with unlike atoms of an element gives the sort that its note names. Unless the quantity names an element, that atom can be of another element from one member to the next, as the one that binds comes first. Outside metals each face has its own zero, its vacuum level, so a change of binding energy between faces includes that of their potentials, and spectra wouldn't show it as it stands. Members can differ in their site and coverage, and their own records have the known errors."], "members": [{"member": "AlMe₂(OiPr) monomer", "note": "2p3/2 of Al in C4H10AlO, bonded to O and C, and to 2 O of the surface; its own record has a doubt; its sort is unchecked against measurements. Its energy was slow to settle, as La₂O₃'s is without a hole too.", "r²SCAN": 76.8, "HSE06": 76.75, "PBEsol": 76.67}, {"member": "AlMe₂Cl monomer", "note": "2p3/2 of Al in CH3AlCl, bonded to C and Cl, and to 2 O of the surface; its own record has a doubt; its sort is unchecked against measurements. Its energy was slow to settle, as La₂O₃'s is without a hole too.", "r²SCAN": 77.19, "HSE06": 77.15, "PBEsol": 77.04}], "agreement": {"margin": 0.1, "all methods": {"on_each_member's_sign": {"agree": 2, "disagree": 0}, "on_each_pair's_order": {"agree": 1, "disagree": 0}}, "HSE06 against r²SCAN": {"on_each_member's_sign": {"agree": 2, "disagree": 0}, "on_each_pair's_order": {"agree": 1, "disagree": 0}, "mean_difference": -0.045, "mean_absolute_difference_as_percent_of_the_mean_size": 0.1, "mean_absolute_difference_in_changes_between_members_as_percent_of_their_mean_size": 2.6}, "PBEsol against r²SCAN": {"on_each_member's_sign": {"agree": 2, "disagree": 0}, "on_each_pair's_order": {"agree": 1, "disagree": 0}, "mean_difference": -0.14, "mean_absolute_difference_as_percent_of_the_mean_size": 0.2, "mean_absolute_difference_in_changes_between_members_as_percent_of_their_mean_size": 5.1}}}, {"quantity": "C 1s binding energy from the clean face's vacuum level, in eV", "methods_and_checks": ["Plane-wave PAW DFT in VASP 6.6.1, as the difference of total energies with and without a core hole, corrected on a surface for the hole's periodic images. Each functional takes the same structure, which r²SCAN+rVV10 in our DFT code relaxed, mostly from a learned potential's proposal. Each element's binding energies are tied to one measured line, so the functionals' agreement on their size shows little, and it's their changes between members that test them. The runs have a frozen core, and on our test molecules r²SCAN's 2p shifts of Al, Si, P and S were on average 6 to 7% larger than all-electron PySCF's, by up to 0.6 eV, and some metals' were off by as large a share or more. A small shift whose initial- and final-state parts nearly cancel can be off by a larger one. A member with unlike atoms of an element gives the sort that its note names. Unless the quantity names an element, that atom can be of another element from one member to the next, as the one that binds comes first. Outside metals each face has its own zero, its vacuum level, so a change of binding energy between faces includes that of their potentials, and spectra wouldn't show it as it stands. Members can differ in their site and coverage, and their own records have the known errors."], "members": [{"member": "AlMe₂(OiPr) monomer", "note": "1s of C in C4H10AlO, bonded to H, O and 2 C; its own record has a doubt; its sort is unchecked against measurements. Its energy was slow to settle, as La₂O₃'s is without a hole too.", "r²SCAN": 290.37, "HSE06": 290.43, "PBEsol": 290.36}, {"member": "AlMe₂Cl monomer", "note": "1s of C in CH3AlCl, bonded to 3 H and Al; its own record has a doubt; its sort is unchecked against measurements. Its energy was slow to settle, as La₂O₃'s is without a hole too.", "r²SCAN": 287.54, "HSE06": 287.59, "PBEsol": 287.62}], "agreement": {"margin": 0.1, "all methods": {"on_each_member's_sign": {"agree": 2, "disagree": 0}, "on_each_pair's_order": {"agree": 1, "disagree": 0}}, "HSE06 against r²SCAN": {"on_each_member's_sign": {"agree": 2, "disagree": 0}, "on_each_pair's_order": {"agree": 1, "disagree": 0}, "mean_difference": 0.055, "mean_absolute_difference_as_percent_of_the_mean_size": 0.0, "mean_absolute_difference_in_changes_between_members_as_percent_of_their_mean_size": 0.4}, "PBEsol against r²SCAN": {"on_each_member's_sign": {"agree": 2, "disagree": 0}, "on_each_pair's_order": {"agree": 1, "disagree": 0}, "mean_difference": 0.035, "mean_absolute_difference_as_percent_of_the_mean_size": 0.0, "mean_absolute_difference_in_changes_between_members_as_percent_of_their_mean_size": 3.2}}}, {"quantity": "shift from the substrate's own line, of a surface atom that the species has changed, in eV", "methods_and_checks": ["Plane-wave PAW DFT in VASP 6.6.1, as the difference of total energies with and without a core hole, corrected on a surface for the hole's periodic images. Each functional takes the same structure, which r²SCAN+rVV10 in our DFT code relaxed, mostly from a learned potential's proposal. Each element's binding energies are tied to one measured line, so the functionals' agreement on their size shows little, and it's their changes between members that test them. The runs have a frozen core, and on our test molecules r²SCAN's 2p shifts of Al, Si, P and S were on average 6 to 7% larger than all-electron PySCF's, by up to 0.6 eV, and some metals' were off by as large a share or more. A small shift whose initial- and final-state parts nearly cancel can be off by a larger one. A member with unlike atoms of an element gives the sort that its note names. Unless the quantity names an element, that atom can be of another element from one member to the next, as the one that binds comes first. Outside metals each face has its own zero, its vacuum level, so a change of binding energy between faces includes that of their potentials, and spectra wouldn't show it as it stands. Members can differ in their site and coverage, and their own records have the known errors."], "members": [{"member": "AlMe₂(OiPr) monomer", "note": "1s of surface O bonded to 3 La, and to Al of the species; its own record has a doubt; its sort is unchecked against measurements. Its energy was slow to settle, as La₂O₃'s is without a hole too.", "r²SCAN": 0.74, "HSE06": 0.78, "PBEsol": 0.64}, {"member": "AlMe₂Cl monomer", "note": "1s of surface O bonded to 3 La, and to Al of the species; its own record has a doubt; its sort is unchecked against measurements. Its energy was slow to settle, as La₂O₃'s is without a hole too.", "r²SCAN": 0.82, "HSE06": 0.86, "PBEsol": 0.72}], "agreement": {"margin": 0.1, "all methods": {"on_each_member's_sign": {"agree": 2, "disagree": 0}, "on_each_pair's_order": {"agree": 0, "disagree": 0, "too_close_to_tell": 1}}, "HSE06 against r²SCAN": {"on_each_member's_sign": {"agree": 2, "disagree": 0}, "on_each_pair's_order": {"agree": 0, "disagree": 0, "too_close_to_tell": 1}, "mean_difference": 0.04, "mean_absolute_difference_as_percent_of_the_mean_size": 5.1, "mean_absolute_difference_in_changes_between_members_as_percent_of_their_mean_size": null}, "PBEsol against r²SCAN": {"on_each_member's_sign": {"agree": 2, "disagree": 0}, "on_each_pair's_order": {"agree": 0, "disagree": 0, "too_close_to_tell": 1}, "mean_difference": -0.1, "mean_absolute_difference_as_percent_of_the_mean_size": 12.8, "mean_absolute_difference_in_changes_between_members_as_percent_of_their_mean_size": null}}}]}